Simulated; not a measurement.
{"material": "amorphous Nb₀.₈Y₀.₂O₂.₃ on monolayer WSe₂", "family": "amorphous insulators on monolayer channels", "design": {"channel": "WSe2", "host": "Nb", "guest": "Y", "share": 0.2, "nitrogen": 0}, "what": "one cell of amorphous Nb₀.₈Y₀.₂O₂.₃", "formula": "Nb24Y6O69", "method": "Quenched from the melt with the learned potential PET-MAD, which also gave the vibrations, and relaxed with its cell in r²SCAN (our DFT code). The gap with vibrations is from one snapshot, so its difference from the gap at rest is noisy. A gap is at Γ. It passes over one filled level for every 20 anions, and up to as many empty ones that are spread over fewer than ten atoms. Our DFT code is version 0.2.0, and VASP is version 6.6.1, in our patched build r10. PET-MAD gives forces in two ways, as the gradient of its energy and by a quicker direct prediction, which needn't agree with it. This cell was quenched with the gradient, and the glasses in the method's own check against measurements with the direct forces. The optical permittivity is from r²SCAN in VASP.", "check_against_measurements": {"summary": "This method failed its check, against 20 barriers for holes by photoemission on MoS₂ and WS₂ of one or more layers. A change of insulator was 1.31 eV off (root mean square), where 0.5 was allowed and predicting no change gives 1.28. The values were 1.0 eV off, and the worst, one each of TiO₂ and ZnO, 2.5 eV. Three changes of channel on silica were 0.95 eV off, against 0.57. Six conduction edges by internal photoemission were from 0.4 eV too low to 1.4 eV too high. These figures are from before hydrogen was tethered to the anions in the melt. The channel's gap, which the barrier for electrons subtracts, is unchecked, as are the density, the permittivity and the bonds.", "properties": {}}, "caveats": ["By our own rule, a cell is partly crystallised if its cations' strongest Bragg peak is over half a perfect crystal's. Glassy ones have 0.15 to 0.4 of it, and some lie between.", "The hybrid's gaps of these glasses can miss those of real films by about 2 eV either way. Silica's is 9.9 eV against a measured 8.9 (Afanas'ev and Stesmans, 2000)."], "quench_ps": 14.1, "partly_crystallised": false, "density_g_cm3": 4.023, "optical_permittivity_zz": 3.974, "gap_ev": {"r2scan": 3.549, "hse06": 4.57, "dielectric_dependent_pbe0": 5.349, "dielectric_dependent_pbe0_with_vibrations": 5.071}, "cations": {"Nb": {"anions_around": 5.167, "median_bond_angstrom": 1.925}, "Y": {"anions_around": 6.833, "median_bond_angstrom": 2.28}}, "largest_force_left_ev_angstrom": 0.042, "structure_from_learned_potential": {"lattice_angstrom": [[11.736, 0.0, 0.0], [0.0, 11.736, 0.0], [0.0, 0.0, 11.736]], "sites_fractional": [["O", 0.0771, 0.8205, 0.4508], ["Nb", 0.5058, 0.1966, 0.9485], ["Nb", 0.196, 0.0784, 0.6294], ["Nb", 0.9752, 0.4165, 0.2783], ["O", 0.7426, 0.9142, 0.0753], ["O", 0.4353, 0.5914, 0.585], ["O", 0.8566, 0.8359, 0.3494], ["Nb", 0.8181, 0.7497, 0.7711], ["Nb", 0.0688, 0.5966, 0.7744], ["O", 0.0304, 0.1363, 0.3373], ["O", 0.5511, 0.0675, 0.5335], ["O", 0.5119, 0.8302, 0.4763], ["Nb", 0.9862, 0.204, 0.839], ["Y", 0.7566, 0.6438, 0.3425], ["O", 0.9896, 0.5285, 0.9021], ["O", 0.854, 0.2305, 0.9148], ["O", 0.9109, 0.6259, 0.7108], ["O", 0.508, 0.8747, 0.1225], ["Nb", 0.2204, 0.8173, 0.38], ["O", 0.8515, 0.0365, 0.2173], ["Y", 0.9134, 0.6174, 0.0632], ["Nb", 0.5247, 0.4374, 0.2521], ["O", 0.2005, 0.543, 0.8721], ["O", 0.1948, 0.6681, 0.6872], ["O", 0.9078, 0.5595, 0.2593], ["O", 0.4948, 0.047, 0.3127], ["O", 0.2075, 0.1892, 0.5033], ["O", 0.6829, 0.4885, 0.8345], ["O", 0.1406, 0.1728, 0.7313], ["Nb", 0.1204, 0.4438, 0.9896], ["O", 0.9195, 0.2585, 0.7105], ["O", 0.6851, 0.6996, 0.7163], ["Y", 0.6079, 0.535, 0.66], ["O", 0.5678, 0.3423, 0.6867], ["O", 0.8795, 0.292, 0.2602], ["O", 0.7084, 0.1855, 0.3743], ["O", 0.6039, 0.0746, 0.9455], ["Nb", 0.1726, 0.7587, 0.1234], ["O", 0.2597, 0.4357, 0.0575], ["O", 0.0561, 0.4849, 0.6626], ["O", 0.0913, 0.3034, 0.9176], ["O", 0.5073, 0.2814, 0.2784], ["Nb", 0.0984, 0.9097, 0.8633], ["O", 0.1724, 0.8875, 0.002], ["O", 0.7759, 0.4375, 0.6281], ["O", 0.4764, 0.2591, 0.5067], ["Nb", 0.9116, 0.4999, 0.5741], ["O", 0.8714, 0.6199, 0.4896], ["O", 0.8832, 0.8356, 0.6156], ["Nb", 0.6431, 0.4922, 0.9867], ["O", 0.3184, 0.7175, 0.0875], ["O", 0.0589, 0.0051, 0.5728], ["Y", 0.3671, 0.5728, 0.9929], ["O", 0.5959, 0.8516, 0.9069], ["O", 0.0046, 0.0385, 0.8712], ["O", 0.1056, 0.6343, 0.0555], ["O", 0.4329, 0.5227, 0.3469], ["O", 0.2958, 0.9371, 0.4862], ["O", 0.6272, 0.6112, 0.4847], ["Nb", 0.6475, 0.9778, 0.8151], ["O", 0.5514, 0.9412, 0.7023], ["O", 0.9822, 0.8127, 0.1244], ["O", 0.4287, 0.6092, 0.8181], ["O", 0.7642, 0.726, 0.1637], ["O", 0.605, 0.3232, 0.9575], ["Nb", 0.3533, 0.6695, 0.6935], ["Nb", 0.4427, 0.9365, 0.5661], ["Nb", 0.9478, 0.9077, 0.5005], ["O", 0.8146, 0.7116, 0.9233], ["O", 0.6675, 0.4764, 0.2855], ["Nb", 0.5512, 0.1672, 0.3917], ["O", 0.3263, 0.7135, 0.4267], ["O", 0.1533, 0.7068, 0.2731], ["Nb", 0.6244, 0.8023, 0.0561], ["O", 0.8625, 0.0432, 0.4595], ["Nb", 0.8614, 0.1394, 0.3303], ["O", 0.4996, 0.4632, 0.0934], ["Nb", 0.4937, 0.6679, 0.4153], ["O", 0.5708, 0.7028, 0.2882], ["O", 0.3655, 0.0858, 0.6408], ["Nb", 0.1684, 0.2115, 0.3514], ["O", 0.0299, 0.7704, 0.8232], ["O", 0.9577, 0.4124, 0.4447], ["O", 0.1316, 0.3608, 0.3024], ["O", 0.4302, 0.2065, 0.8104], ["O", 0.7909, 0.9197, 0.7946], ["O", 0.7742, 0.4875, 0.0592], ["Y", 0.3813, 0.0117, 0.1763], ["O", 0.1994, 0.949, 0.7532], ["O", 0.5794, 0.6428, 0.0116], ["O", 0.2455, 0.8971, 0.2402], ["Nb", 0.5078, 0.1966, 0.6575], ["Y", 0.7448, 0.3074, 0.7764], ["Nb", 0.8517, 0.8671, 0.1888], ["O", 0.6482, 0.1427, 0.7334], ["O", 0.2698, 0.1435, 0.2612], ["O", 0.4074, 0.1565, 0.0593], ["O", 0.0156, 0.4358, 0.1142], ["O", 0.3848, 0.8208, 0.6732]]}, "structure_after_r2scan": {"lattice_angstrom": [[11.903, -0.075, -0.249], [-0.075, 11.577, 0.089], [-0.249, 0.089, 11.591]], "sites_fractional": [["O", 0.0756, 0.8188, 0.4589], ["Nb", 0.5234, 0.1981, 0.955], ["Nb", 0.2083, 0.0854, 0.6268], ["Nb", 0.9653, 0.4096, 0.2774], ["O", 0.6976, 0.9173, 0.1512], ["O", 0.4417, 0.5875, 0.5759], ["O", 0.8641, 0.8323, 0.3492], ["Nb", 0.819, 0.7527, 0.7576], ["Nb", 0.0732, 0.5986, 0.7745], ["O", 0.0189, 0.1665, 0.3325], ["O", 0.56, 0.0523, 0.5345], ["O", 0.5098, 0.8287, 0.4828], ["Nb", 0.9969, 0.2071, 0.8353], ["Y", 0.7564, 0.6361, 0.3338], ["O", 0.9914, 0.5244, 0.8969], ["O", 0.8727, 0.2238, 0.9172], ["O", 0.9195, 0.6329, 0.7048], ["O", 0.4657, 0.8853, 0.1097], ["Nb", 0.2157, 0.8144, 0.3888], ["O", 0.8765, 0.0356, 0.1938], ["Y", 0.9096, 0.6174, 0.0574], ["Nb", 0.5189, 0.4295, 0.2419], ["O", 0.1995, 0.5465, 0.8844], ["O", 0.2043, 0.6537, 0.6815], ["O", 0.9087, 0.555, 0.2595], ["O", 0.446, 0.0444, 0.3192], ["O", 0.2193, 0.1834, 0.4878], ["O", 0.6782, 0.5037, 0.8316], ["O", 0.1532, 0.1838, 0.7225], ["Nb", 0.1178, 0.4447, 0.0005], ["O", 0.9252, 0.2729, 0.7104], ["O", 0.6858, 0.7033, 0.6993], ["Y", 0.6125, 0.5298, 0.6487], ["O", 0.5769, 0.3385, 0.6918], ["O", 0.852, 0.2943, 0.2509], ["O", 0.6917, 0.139, 0.3329], ["O", 0.6282, 0.0807, 0.9601], ["Nb", 0.1618, 0.7579, 0.1314], ["O", 0.2525, 0.4417, 0.0801], ["O", 0.0566, 0.484, 0.6613], ["O", 0.1021, 0.3025, 0.922], ["O", 0.4992, 0.2762, 0.2841], ["Nb", 0.1182, 0.9152, 0.8649], ["O", 0.1844, 0.9022, 0.0146], ["O", 0.7769, 0.4381, 0.6315], ["O", 0.5032, 0.2519, 0.5059], ["Nb", 0.9119, 0.4927, 0.5737], ["O", 0.8702, 0.6141, 0.4846], ["O", 0.8888, 0.8474, 0.618], ["Nb", 0.6343, 0.5017, 0.9814], ["O", 0.3035, 0.714, 0.0998], ["O", 0.0678, 0.0114, 0.5732], ["Y", 0.3612, 0.5727, 0.0013], ["O", 0.6179, 0.8521, 0.9372], ["O", 0.0178, 0.0373, 0.8574], ["O", 0.0968, 0.6292, 0.063], ["O", 0.4364, 0.5339, 0.3216], ["O", 0.2921, 0.9249, 0.5061], ["O", 0.6243, 0.6117, 0.4687], ["Nb", 0.6516, 0.9738, 0.8354], ["O", 0.534, 0.9608, 0.7298], ["O", 0.9794, 0.8142, 0.1192], ["O", 0.4261, 0.5847, 0.8211], ["O", 0.7723, 0.7196, 0.1558], ["O", 0.6225, 0.3271, 0.9535], ["Nb", 0.3598, 0.6516, 0.6908], ["Nb", 0.442, 0.9305, 0.5805], ["Nb", 0.9558, 0.9158, 0.5016], ["O", 0.8283, 0.7093, 0.9085], ["O", 0.6604, 0.4737, 0.2756], ["Nb", 0.5436, 0.1455, 0.3874], ["O", 0.3318, 0.7124, 0.4172], ["O", 0.1458, 0.7017, 0.2821], ["Nb", 0.592, 0.806, 0.0968], ["O", 0.8707, 0.047, 0.4452], ["Nb", 0.8507, 0.1372, 0.3075], ["O", 0.4938, 0.4449, 0.078], ["Nb", 0.4945, 0.6779, 0.4015], ["O", 0.5703, 0.7277, 0.2714], ["O", 0.3765, 0.0891, 0.6324], ["Nb", 0.1621, 0.2249, 0.3407], ["O", 0.0582, 0.7707, 0.8237], ["O", 0.9432, 0.4008, 0.4451], ["O", 0.1258, 0.3813, 0.3115], ["O", 0.4492, 0.196, 0.8128], ["O", 0.7879, 0.9203, 0.7944], ["O", 0.7644, 0.4951, 0.058], ["Y", 0.343, 0.0222, 0.1598], ["O", 0.2196, 0.9589, 0.7594], ["O", 0.5615, 0.6462, 0.0294], ["O", 0.227, 0.9018, 0.253], ["Nb", 0.5276, 0.1865, 0.6608], ["Y", 0.7536, 0.3128, 0.7871], ["Nb", 0.8512, 0.8633, 0.1926], ["O", 0.6685, 0.1425, 0.7385], ["O", 0.236, 0.1605, 0.2268], ["O", 0.4219, 0.1635, 0.0616], ["O", 0.0044, 0.4246, 0.1127], ["O", 0.3989, 0.8056, 0.6851]]}, "run_times": ["r²SCAN and HSE06 on the channel in our DFT code, 2 runs (3 to 12 atoms): 24 to 45 s each on 16 vCPUs (AMD EPYC, Intel Xeon).", "melt and quench of the film with PET-MAD, 16 runs (131 atoms): 2,088 to 4,476 s each on 4 vCPUs (AMD EPYC).", "relaxation of the sheet on the film with PET-MAD and D3, 16 runs (167 atoms): 264 to 765 s each on 4 vCPUs (AMD EPYC, Intel Xeon).", "r²SCAN+rVV10 relaxation of the stack in our DFT code, 16 runs (167 atoms): 78 to 166 s each on 16 vCPUs (AMD EPYC).", "melt, quench and vibrations of the glass with PET-MAD, on its energy's gradient, 6 runs (99 atoms): 3,350 to 3,581 s each on 4 vCPUs (AMD EPYC).", "r²SCAN relaxation of the glass in our DFT code, 6 runs (99 atoms): 157 to 786 s each on 16 vCPUs (AMD EPYC, Intel Xeon).", "levels of the glass in our DFT code, once with HSE06 and twice with dielectric-dependent PBE0, 6 runs (99 atoms): 423 to 667 s each on 16 vCPUs (Intel Xeon)."]}